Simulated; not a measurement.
{"formula": "PuBe4H12", "space_group": "Im-3", "property": "relaxed structure and formation energy", "method": {"name": "r²SCAN", "program": "dft", "known_error": "On compounds of Pa to Cm in our tests, with or without rVV10, it missed over 50 measured formation enthalpies by 0.07 to 0.08 eV per atom and 147 volumes by 2.2% on average."}, "notes": ["A learned potential took the relaxation's first steps, and DFT finished it. No distortion of lower symmetry was looked for, except any that an order of spins or orbitals brings, so the crystal may be unstable against one.", "The values with spin–orbit coupling rest on a further run, with no atom moved and the spins started along c. All the others leave it out. With Pa to Cm we haven't tested the coupling's effect on the formation energy against measurement, and it can differ much between functionals and between programs.", "The hull is built from a list of measured and predicted phases of these elements, in the same method. Most of those were relaxed by a learned potential and then loosely by DFT, which in a few left the potential's cell as it was.", "In our tests the cohesive energies of Th to Cm missed by up to 1 eV per atom.", "The density takes Pu's mass number as 244.", "The formation energy leaves out zero-point energy, which matters with so much hydrogen.", "Our list of phases has no other structure of this formula, so none was compared.", "A partly filled 5f shell has several states in r²SCAN, and a calculation can end in one that is up to 0.1 eV per atom above the lowest, with another gap and another ranking of the magnetic orders.", "The moments on plutonium are the spins alone, without the orbital moment, which opposes the spin and is usually as large or larger. The real moments on plutonium, and their order, may be quite different, or they may vanish.", "Plutonium has no stable isotope, so this crystal is radioactive.", "With spin–orbit coupling a gap in r²SCAN is usually too narrow, so it needn't be nearer the real one than the gap without.", "r²SCAN can choose the wrong magnetic order, or give one to a crystal that really has none."], "structure": {"cell": {"a": 6.323}, "sites": [["Pu", "2a", 0, 0, 0], ["Be", "8c", 0.25, 0.25, 0.25], ["H", "24g", 0, 0.2018, 0.2694]], "relaxed_in": "r²SCAN", "before_relaxation": {"source": "a calculated one from the Alexandria database", "space_group": "Im-3", "cell": {"a": 6.315}, "sites": [["Pu", "2a", 0, 0, 0], ["Be", "8c", 0.25, 0.25, 0.25], ["H", "24g", 0, 0.2074, 0.2657]]}}, "values": {"formation_energy_eV_per_atom": -0.141, "energy_above_hull_meV_per_atom": 62, "cohesive_energy_eV_per_atom": 2.87, "band_gap_eV": 2.29, "gap_is_direct": false, "least_direct_gap_eV": 2.34, "density_g_per_cm3": 3.84, "volume_Å3_per_atom": 7.43, "magnetic_order": "antiferromagnetic", "kind_of_order_is_decided_in_this_method": true, "net_moment_μB_per_formula_unit": 0.0, "formation_energy_with_spin_orbit_eV_per_atom": -0.146, "band_gap_with_spin_orbit_eV": 1.93, "dimensions_of_bonding": 3, "is_polar": false, "nearest_neighbours_Å": {"Be–H": 1.61, "Pu–H": 2.13}, "neighbours": {"Pu": "12 H at 2.13 Å", "Be": "6 H at 1.61 Å [BeH₆ octahedron, angles 84 to 96°]", "H": "2 Be at 1.61 Å (156° apart) and 1 Pu at 2.13 Å"}, "shortest_distances_of_other_pairs_Å": {"Pu–Be": 2.74, "Be–Be": 3.16}, "lowest_mixture_of_other_formulas": [{"formula": "BeH2", "space_group": "Ibam", "share_of_atoms": 0.706, "formation_energy_eV_per_atom": -0.09, "structure_is_from": "the Materials Project"}, {"formula": "PuH3", "space_group": "P6_3/mmc", "share_of_atoms": 0.235, "formation_energy_eV_per_atom": -0.592, "structure_is_from": "the Materials Project"}, {"formula": "H2", "share_of_atoms": 0.059}], "energy_above_that_mixture_meV_per_atom": 62}, "notes_on_the_results": {"notes": ["Through its 12 H, Pu shares faces with 8 Be. Through its 6 H, Be shares faces with 2 Pu, and corners with 6 Be (Be–H–Be 156°).", "The formation energy is relative to distorted δ-Pu (not its usual form, antiferromagnetic in r²SCAN, unlike the real metal), hcp Be and H₂ molecules.", "Its gap is called direct or indirect in the zone of the magnetic cell, which is twice as large as the crystal's primitive cell and folds its bands. r²SCAN puts the filled 5f levels of plutonium too high and the empty ones too low, so the real gap may be much wider than r²SCAN's."]}, "run_times": {"relaxation_and_ground_state": ["The learned potential PET-OMat, first guess at the structure, which DFT may not use (17 atoms): 14 s on 4 vCPUs (AMD EPYC).", "r²SCAN single point, 5 runs (spin-polarised): from 8 s (17 atoms, 4×4×4 k-mesh, light settings) to 21 s (17 atoms, 432 k-points) on 4 vCPUs (Intel Xeon), summing to 74 s.", "r²SCAN single point, 3 runs (spin-polarised): from 4 s (68 atoms, 16 k-points, light settings) to 10 s (34 atoms, 6×6×6 k-mesh) on 16 vCPUs, summing to 22 s.", "r²SCAN relaxation (17 atoms, 5×5×5 k-mesh, spin-polarised, 6 steps): 15 s on 16 vCPUs (Intel Xeon).", "r²SCAN single point with band energies, 3 runs (34 atoms, 6×6×6 k-mesh, spin-polarised): from 5 s (bands at 13 k-points) to 17 s (bands at 32 k-points) on 16 vCPUs, summing to 33 s.", "r²SCAN single point with band energies (34 atoms, 32 k-points, bands at 8 k-points, spin-polarised): 14 s on 4 vCPUs (Intel Xeon).", "r²SCAN+SOC single point with band energies, 2 runs (34 atoms, 32 k-points): 51 s (bands at 8 k-points) and 2.6 min (with a search for the band edges over many further k-points) on 16 vCPUs (Intel Xeon).", "Together these used 81 vCPU-minutes."]}}